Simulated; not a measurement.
{"formula": "CsPbI3", "space_group": "Pnma", "property": "relaxed structure and ground state", "method": {"name": "PBE0", "program": "dft", "in_general": "The crystal is relaxed with density functional theory in a plane-wave PAW code, using PBE0, a hybrid functional with a quarter of exact exchange, with spin. DFT starts from a learned potential's guess (PET-MAD or PET-OMat) where that lies near the starting structure, and from the starting structure too where the guess goes far. A few collinear magnetic orders are tried wherever a moment survives, and the relaxation keeps the starting symmetry unless such an order lowers it. All this is at 0 K, for perfectly ordered crystals, without zero-point energy, spin–orbit coupling, a Hubbard U or long-range dispersion forces. Here r²SCAN relaxes each crystal first and searches its magnetic orders. PBE0 then relaxes it again on a coarser k-mesh, and its energy is corrected to the usual mesh by the change that r²SCAN shows between the two. In HSE06, where we tested it, that leaves an error of about 2 meV per atom in an insulator, and up to 20 in a metal. Where both functionals give a crystal no moments and a gap of over 0.15 eV, and r²SCAN shows that the coarser mesh displaces its structure, that is corrected in the same way.", "caveats": ["PBE0 is meant for wide gaps. In our tests, those that it put under 5 eV were 0.5 eV too wide on average, though ZnO's and AgCl's were a little too narrow.", "Spin–orbit coupling, which is left out, may narrow this gap. In our tests on 186 insulators with lead, pooled over methods from PBE and r²SCAN to hybrids and G₀W₀, it took 0.3 eV off the gap in the median, and up to 1.4.", "Two forms have this group. This is the black perovskite, and the yellow form is calculated apart."]}, "values": {"volume_Å3_per_atom": 49.31, "density_g_per_cm3": 4.85, "formation_energy_eV_per_atom": -1.155, "band_gap_eV": 2.96, "least_direct_gap_eV": 2.96, "magnetic_order": "none"}, "structure": {"cell": {"a": 9.06, "b": 12.569, "c": 8.661}, "sites": [["Cs", "4c", 0.0718, 0.25, 0.4761], ["Pb", "4a", 0, 0, 0], ["I", "4c", 0.4894, 0.25, 0.5812], ["I", "8d", 0.201, 0.5405, 0.697]], "relaxed_in": "PBE0", "starting_structure": "a measured one from the Crystallography Open Database", "before_relaxation": {"space_group": "Pnma", "cell": {"a": 8.864, "b": 12.484, "c": 8.578}, "sites": [["Cs", "4c", 0.0616, 0.25, 0.4799], ["Pb", "4a", 0, 0, 0], ["I", "4c", 0.497, 0.25, 0.5646], ["I", "8d", 0.1987, 0.5327, 0.6955]]}}, "measured": ["Measured at 295 K: a = 8.864 Å, b = 12.484 Å and c = 8.578 Å (Straus et al., Journal of the American Chemical Society, 2019; COD 4127359). The relaxed volume is 3.9% larger. In the measured cell, the relaxed fractional coordinates put every atom within 0.16 Å of its measured place."], "notes_on_the_results": {"notes": ["Relaxed CsPbI₃: space group Pnma, 20 atoms in the primitive cell, 49.31 Å³ per atom, 4.85 g/cm³", "Neighbours: Cs has 8 I at 3.89 to 4.29 Å [1 more I at 4.88 Å]. Pb has 6 I (2 at 3.22, 2 at 3.23 and 2 at 3.24 Å) [PbI₆ octahedron]. I1 has 2 Pb at 3.22 Å (155° apart) and 2 Cs at 3.89 and 3.91 Å. I2 has 2 Pb at 3.23 and 3.24 Å (151° apart) and 3 Cs (1 at 3.91, 1 at 4.12 and 1 at 4.29 Å).", "DFT ends in this structure both from the starting structure and from a learned potential's guess. Those two relaxations were in r²SCAN, from whose result PBE0 went on.", "Formation energy: −1.155 eV per atom, from bcc Cs (space group Im-3m), fcc Pb (space group Fm-3m) and solid I₂ (space group Cmce).", "Magnetism: no moments.", "r²SCAN had relaxed the crystal to 48.84 Å³ per atom.", "Band gap (PBE0): 2.96 eV, direct, at Γ. Spin–orbit coupling, which is left out, may narrow this gap. In our tests on 186 insulators with lead, pooled over methods from PBE and r²SCAN to hybrids and G₀W₀, it took 0.3 eV off the gap in the median, and up to 1.4. On this structure r²SCAN's gap is 2.11 eV, and direct. PBE0 is meant for wide gaps. In our tests, those that it put under 5 eV were 0.5 eV too wide on average, though ZnO's and AgCl's were a little too narrow."]}, "run_times": {"this_calculation": ["r²SCAN single point, 4 runs (20 atoms): from 13 s (8 k-points) to 1.7 min (18 k-points, spin-polarised) on 4 vCPUs, summing to 4.0 min.", "r²SCAN relaxation, 2 runs (20 atoms): 13 s (12 k-points, 5 steps) and 25 s (54 k-points, 4 steps) on 16 vCPUs (AMD EPYC).", "r²SCAN relaxation (20 atoms, 8 k-points, 4 steps): 63 s on 4 vCPUs (Intel Xeon).", "PBE0 relaxation (20 atoms, 8 k-points, 5 steps): 2.4 min on 32 vCPUs (AMD EPYC).", "r²SCAN single point with band energies (20 atoms, 12 k-points, bands at 47 k-points): 27 s on 16 vCPUs (AMD EPYC).", "r²SCAN single point with band energies (20 atoms, 12 k-points, bands at 4 k-points): 44 s on 4 vCPUs (Intel Xeon).", "PBE0 single point (20 atoms, 8 k-points): 18 s on 32 vCPUs (AMD EPYC).", "Together these used 2.1 vCPU-hours."]}}